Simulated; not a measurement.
{"formula": "Ti2AlC", "space_group": "P6_3/mmc", "property": "the optical frequencies, with the atoms that move in each", "method": {"name": "lattice dynamics at Γ, starting from the crystal as relaxed in optB88-vdW", "program": "VASP 6.6.1", "run_in": "optB88-vdW", "as_run": ["VASP calculated the vibrations at Γ from displacements in optB88-vdW, for the relaxed crystal."], "in_general": "The harmonic frequencies at the zone centre of the primitive cell are calculated in the ground state's own method and magnetic order, for a metal or an insulator. They leave out the longitudinal shift, anharmonicity and the rest of the zone, so they can't show that a crystal is stable. Against 15 or more crystals' measurements, r²SCAN's and HSE06's highest frequency was typically 2 or 3% off, more if soft. Our DFT code gives the force constants, or VASP the forces on displaced atoms, from which our own scripts take them. The scripts impose the crystal's symmetry and the acoustic sum rule, and find the modes."}, "notes": ["VASP calculated the vibrations at Γ from displacements in optB88-vdW, for the relaxed crystal."], "structure": {"cell": {"a": 3.068, "c": 13.678}, "sites": [["Ti", "4f", "1/3", "2/3", 0.5838], ["Al", "2c", "1/3", "2/3", 0.25], ["C", "2a", 0, 0, 0]], "relaxed_in": "optB88-vdW", "starting_structure": "a calculated one from the Materials Project"}, "values": {"lowest_optical_vibration_at_Γ_in_cm⁻¹": 95, "highest_vibration_at_Γ_without_the_longitudinal_shift_in_cm⁻¹": 637}, "notes_on_the_results": {"notes": ["Optical vibrations at Γ in cm⁻¹, each with the element that has the largest share of its kinetic energy: 95 (×2, 89% Ti), 147 (90% Ti), 147 (×2, 95% Al), 173 (×2, 80% Al), 251 (79% Al), 263 (×2, 95% Ti), 264 (×2, 100% Ti), 313 (80% Al), 356 (100% Ti), 390 (79% Ti), 584 (90% C), 591 (90% C), 637 (×2, 89% C), 637 (×2, 89% C).", "Each element's frequency in cm⁻¹, if one of its atoms moved in every primitive cell, all in step, with the other atoms held, as a root mean square over sites and directions: Ti 265, Al 207 and C 588. That leaves out the forces between an atom and its own copies, the nearest 3.1 Å away, so an atom that moved alone could be far faster. The root mean square of all the frequencies at Γ, with the three acoustic ones as zero, is 364 cm⁻¹."]}, "run_times": {"this_calculation": ["VASP, optB88-vdW forces in one displaced cell for Γ phonons, 5 runs (8 atoms, 1,024 k-points): 2.6 to 5.9 min each on 16 vCPUs, summing to 22 min."]}}